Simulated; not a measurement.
{"material": "amorphous Si₆₁Zr₂₁Ge₁₈ oxide", "family": "silicate glasses and oxynitrides", "design": {"base": "Si", "second": "Zr", "second_percent": 21, "third": "Ge", "third_percent": 18, "fourth": null, "fourth_percent": 0, "nitrogen": 0}, "nominal_atomic_percent": {"Ge": 6.0, "O": 66.67, "Si": 20.33, "Zr": 7.0}, "method": "One cell of this glass, which learned potentials quenched from the melt and DFT then relaxed. One cell's values scatter about the glass's. Springs kept the hot anions from pairing. So fast a quench leaves more disorder than a real glass has, and the composition may really crystallise or unmix. VASP then calculated the cells in r²SCAN+rVV10 at one k-point, without spin. A cell counts as relaxed if no force is over 0.15 eV/Å. A learned potential proposes how the ions follow a strain or a field, and directions in which it slides are pinned. That can leave one cell's modulus a fifth too high. The moduli are Voigt's averages, an upper bound. Neighbours are counted within 1.32 times the cation's usual distance to its three nearest anions, and their means are over the cations. The mean bond length averages each kind of bond's median. The formation energy is from the elements' crystals and molecules, whose runs had their own cutoff and k-meshes, with no correction. The electrons' responses are plain r²SCAN's. The spectrum is of independent electrons on a finer mesh, with the empty bands raised by HSE06's shift. Tauc's line is fitted where α is 30,000 to 200,000 per cm, and no gap is given where it ends well below the cells' lowest transitions. The index is at 633 nm, from ε∞ in a finite field, with that spectrum's dispersion.", "check_against_measurements": {"summary": "Against measurements on dense films and bulk glasses of oxides and oxynitrides, this method's mean error, and its root-mean-square error in a change, were: density 1% low and 5% (45 cases); Young's modulus 18% low and 21% (29 cases); index 1% high and 3% (34 cases); dielectric constant κ 3% low and 37% (76 cases); Tauc gap 13% low and 23% (31 cases, and 1 with no value). Over amorphous materials of all sorts, they were 1% high and 2% for 50 bond lengths, and 1% high and 13% for 53 coordination numbers. No formation energy or thermal conductivity was compared.", "properties": {"density": {"bar": "met", "least_change_taken_as_resolved": "12%"}, "Young's modulus": {"bar": "missed, with an error in a change of 21% (23% among films), against a bar of 11% and 64% for predicting no change", "least_change_taken_as_resolved": "26%"}, "refractive index": {"bar": "missed, with an error in a change of 4.1% among films, against a bar of 3.5% and 19% for predicting no change", "least_change_taken_as_resolved": "7%"}, "dielectric constant κ": {"bar": "missed, with an error in a change of 37% (45% among films), against a bar of 15% and 90% for predicting no change", "least_change_taken_as_resolved": "57%"}, "Tauc gap": {"bar": "missed, with an error in a change of 23%, against a bar of 9% and 39% for predicting no change", "least_change_taken_as_resolved": "26%"}, "mean bond length": {"bar": "missed, with an error in a change of 2.7% among films, against a bar of 2% and 22% for predicting no change", "least_change_taken_as_resolved": "4%"}, "mean coordination number": {"bar": "missed, with an error in a change of 13% (15% among films), against a bar of 10% and 69% for predicting no change", "least_change_taken_as_resolved": "17%"}}}, "atoms_in_the_cell": {"Ge": 6, "O": 68, "Si": 21, "Zr": 7}, "density_g_per_cm3": 3.121, "youngs_modulus_gpa": 51.517, "mean_coordination": 4.147, "mean_bond_length_angstrom": 1.733, "formation_energy_ev_per_atom": -2.843, "bulk_modulus_gpa": 24.116, "shear_modulus_gpa": 22.517, "failures": [], "structure_from_the_learned_potential": {"cubic_cell_side_angstrom": 11.469, "positions_angstrom": {"Ge": [[8.824, 11.37, 4.856], [1.616, 5.363, 1.558], [5.753, 5.366, 1.561], [2.0, 4.246, 10.214], [6.724, 7.581, 11.133], [5.211, 10.049, 1.003]], "O": [[9.548, 7.404, 4.907], [10.654, 5.833, 6.689], [4.52, 11.044, 9.604], [0.811, 0.707, 0.766], [1.918, 10.461, 9.791], [3.347, 3.75, 4.396], [7.429, 3.316, 7.519], [3.296, 4.887, 1.331], [10.559, 10.039, 10.412], [3.051, 5.32, 9.35], [1.333, 2.079, 3.959], [0.113, 9.546, 4.234], [5.702, 5.034, 4.936], [4.973, 7.496, 5.467], [8.196, 1.388, 5.546], [3.706, 9.707, 0.166], [1.134, 4.419, 2.949], [0.893, 3.623, 9.041], [3.112, 3.061, 10.897], [8.535, 0.147, 3.149], [9.367, 4.017, 0.75], [3.529, 8.578, 9.12], [5.965, 1.208, 8.146], [0.262, 9.304, 6.972], [3.754, 0.239, 7.179], [5.713, 0.204, 1.238], [6.46, 9.229, 0.11], [0.948, 4.871, 0.002], [3.05, 9.179, 6.749], [5.057, 6.416, 8.126], [5.4, 3.71, 0.98], [1.592, 11.135, 5.709], [8.507, 5.358, 8.959], [8.165, 7.062, 0.466], [10.376, 11.309, 5.675], [2.728, 10.76, 2.653], [0.886, 6.604, 4.808], [5.38, 2.848, 6.096], [1.331, 7.023, 1.799], [4.108, 10.632, 4.845], [5.051, 9.426, 2.634], [8.116, 3.083, 10.044], [5.044, 6.338, 2.864], [9.109, 3.625, 3.397], [8.927, 8.518, 2.63], [0.198, 1.107, 8.715], [2.921, 8.482, 3.866], [5.753, 9.987, 7.56], [8.408, 5.013, 5.638], [9.599, 7.707, 9.535], [1.07, 4.224, 5.655], [3.671, 4.728, 6.749], [10.535, 8.031, 0.578], [5.089, 3.726, 8.628], [1.584, 6.524, 7.289], [5.558, 6.374, 0.123], [8.441, 1.569, 0.659], [9.947, 3.224, 8.161], [8.17, 9.708, 4.965], [3.37, 2.179, 1.822], [8.398, 7.199, 7.186], [6.598, 2.489, 3.423], [7.027, 7.579, 9.412], [10.53, 2.269, 10.58], [0.644, 7.963, 9.854], [7.354, 5.088, 2.189], [9.786, 6.056, 2.246], [7.122, 7.34, 4.138]], "Si": [[3.428, 9.927, 10.057], [8.924, 4.659, 2.178], [4.214, 5.069, 8.254], [3.088, 10.7, 6.109], [3.804, 3.392, 0.873], [9.23, 6.306, 6.068], [3.734, 9.81, 3.493], [9.345, 7.436, 1.49], [8.506, 3.787, 8.646], [10.7, 8.421, 10.472], [1.694, 3.621, 4.268], [9.104, 2.734, 11.285], [11.132, 2.575, 9.044], [5.913, 2.731, 7.655], [8.419, 8.313, 4.172], [5.055, 11.344, 8.104], [8.405, 6.963, 8.779], [0.71, 5.743, 6.156], [5.705, 6.602, 4.339], [4.467, 4.097, 5.495], [0.171, 10.298, 5.673]], "Zr": [[0.346, 0.057, 10.425], [1.096, 7.975, 3.529], [4.844, 8.218, 7.317], [7.204, 1.166, 2.135], [7.755, 3.227, 4.871], [1.898, 1.024, 2.355], [1.539, 8.304, 8.131]]}}, "structure_relaxed_by_dft": {"cubic_cell_side_angstrom": 11.355, "positions_angstrom": {"Ge": [[8.694, 11.309, 4.831], [1.632, 5.305, 1.532], [5.603, 5.234, 1.535], [1.968, 4.167, 10.095], [6.606, 7.483, 11.023], [5.156, 9.962, 1.051]], "O": [[9.485, 7.447, 4.834], [10.556, 5.891, 6.675], [4.546, 10.926, 9.597], [0.776, 0.682, 0.73], [1.933, 10.328, 9.634], [3.28, 3.69, 4.345], [7.318, 3.378, 7.361], [3.304, 4.753, 1.292], [10.477, 9.957, 10.309], [3.049, 5.28, 9.321], [1.228, 2.036, 3.956], [0.169, 9.573, 4.157], [5.665, 4.926, 4.931], [4.934, 7.399, 5.452], [8.053, 1.416, 5.549], [3.641, 9.591, 0.23], [1.095, 4.376, 2.909], [0.914, 3.593, 8.85], [3.024, 2.912, 10.764], [8.444, 0.233, 3.118], [9.286, 3.992, 0.676], [3.584, 8.444, 9.089], [6.046, 1.182, 8.136], [0.275, 9.205, 6.897], [3.794, 0.29, 7.193], [5.64, 0.242, 1.269], [6.391, 9.132, 0.144], [0.921, 4.789, 0.0], [3.092, 9.131, 6.758], [5.092, 6.279, 8.061], [5.36, 3.539, 0.93], [1.602, 11.098, 5.744], [8.421, 5.359, 8.84], [8.073, 6.945, 0.411], [10.243, 11.222, 5.66], [2.672, 10.563, 2.647], [0.853, 6.565, 4.734], [5.261, 2.727, 6.061], [1.441, 6.987, 1.738], [4.09, 10.584, 4.832], [5.035, 9.306, 2.675], [8.039, 3.052, 9.862], [4.938, 6.211, 2.865], [8.962, 3.481, 3.291], [8.784, 8.473, 2.552], [0.192, 1.073, 8.486], [2.914, 8.357, 3.956], [5.792, 9.887, 7.534], [8.387, 5.031, 5.495], [9.496, 7.687, 9.409], [1.012, 4.193, 5.619], [3.613, 4.647, 6.711], [10.441, 7.928, 0.584], [5.015, 3.62, 8.597], [1.644, 6.47, 7.215], [5.435, 6.268, 0.103], [8.382, 1.532, 0.585], [9.845, 3.23, 7.961], [7.991, 9.663, 4.893], [3.278, 2.064, 1.836], [8.254, 7.201, 7.065], [6.424, 2.51, 3.442], [6.911, 7.571, 9.292], [10.458, 2.253, 10.369], [0.67, 7.849, 9.784], [7.235, 5.003, 2.132], [9.659, 5.984, 2.252], [7.053, 7.238, 4.073]], "Si": [[3.433, 9.805, 9.997], [8.808, 4.58, 2.12], [4.184, 4.984, 8.207], [3.103, 10.65, 6.122], [3.756, 3.221, 0.841], [9.158, 6.335, 5.977], [3.714, 9.683, 3.532], [9.22, 7.348, 1.464], [8.421, 3.802, 8.487], [10.613, 8.336, 10.372], [1.626, 3.574, 4.235], [9.034, 2.702, 11.1], [11.034, 2.552, 8.814], [5.858, 2.674, 7.596], [8.294, 8.282, 4.099], [5.098, 11.231, 8.1], [8.293, 6.96, 8.659], [0.712, 5.728, 6.106], [5.641, 6.501, 4.316], [4.395, 4.0, 5.457], [0.186, 10.254, 5.639]], "Zr": [[0.359, 0.086, 10.248], [1.092, 7.944, 3.463], [4.898, 8.111, 7.313], [7.126, 1.27, 2.102], [7.618, 3.248, 4.84], [1.788, 0.931, 2.383], [1.571, 8.243, 8.072]]}}, "run_times": ["melt and quench on the learned potential PET-MAD-S 1.6 (with VASP's single points, to correct its pressure), 6 runs (99 to 102 atoms): 10,795 to 19,206 s each on 4 vCPUs (AMD EPYC).", "r²SCAN+rVV10 relaxation in VASP, 6 runs (99 to 102 atoms): 457 to 3,370 s each on 16 vCPUs (AMD EPYC, Intel Xeon).", "r²SCAN response to a field in VASP, 4 runs (99 to 102 atoms): 1,521 to 4,456 s each on 16 vCPUs (AMD EPYC).", "r²SCAN+rVV10 force constants in VASP, 4 runs (99 to 102 atoms): 832 to 1,675 s each on 16 vCPUs (AMD EPYC, Intel Xeon).", "r²SCAN+rVV10 elastic constants in VASP, 5 runs (99 to 102 atoms): 1,530 to 2,315 s each on 16 vCPUs (AMD EPYC, Intel Xeon).", "HSE06 levels in VASP, 4 runs (99 to 102 atoms): 198 to 236 s each on 16 vCPUs (AMD EPYC, Intel Xeon).", "r²SCAN optical spectrum in VASP, 4 runs (99 to 102 atoms): 654 to 1,214 s each on 16 vCPUs (AMD EPYC, Intel Xeon).", "r²SCAN response to a field in VASP (again, by damped steps, as the Born charges had missed their sum rule) (102 atoms): 1,939 s on 16 vCPUs (Intel Xeon).", "r²SCAN+rVV10 elastic constants in VASP, with no result: 1,958 s on 16 vCPUs (Intel Xeon)."]}